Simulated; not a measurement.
{"film": "amorphous Ta₂O₅", "guest": "Ir", "charge": "+3", "method": "Plane-wave PAW DFT in our DFT code, at Γ, in fixed periodic cells with one added atom of the guest. Many starts were proposed by a learned potential, and r²SCAN found every structure here, with a cutoff of 330 eV, coarse grids and a held total spin. Energies are single points at those structures, with a free spin and the program's search for lower electronic states, in r²SCAN, r²SCAN+rVV10 and PBEsol at 570 eV, and in HSE06 and DD-PBE0 at 510 eV. (The cutoffs are smooth, and the program's warnings quote their upper ends, 10% higher.) Another method may prefer another site, spin or path than r²SCAN's. DD-PBE0 is PBE0 with 1/ε∞ of exact exchange, here 0.23. A full shell with a wide gap was tested for a magnetic state only in r²SCAN. There is no spin–orbit coupling, and no thermal or zero-point term. A cell's highest filled and lowest empty Kohn–Sham levels are given where they lie at the guest, shifted for its images, which can put them outside the gap.", "cells": "The film is modelled by 6 periodic cells, with no surface, which were chosen from 8 for a low energy and a wide gap. First the learned potential PET-MAD-S 1.6 quenched them from the melt at a median rate of about 70 K/ps, with springs to keep hot anions from pairing. r²SCAN, in an earlier build of our DFT code, then aged each by keeping whichever of over 100 local disturbances lowered it, and r²SCAN+rVV10 relaxed it to zero stress. This record uses 3 of them.", "check_against_measurements": "This film and charge haven't been checked. In the method's main check, which it missed, singly charged ions' barriers in SiO₂ and As₂Se₃ were about a quarter too low. Six looser comparisons were from 56% too low to 31% too high, and four disputed or doubtful measurements were missed by factors of 2 to 9.", "known_errors": "Cells' barriers scatter by a median 21% of their mean. A missed chain leaves a barrier too high, and a missed site too low. Searched twice as hard from another seed, 11 barriers under 2.8 eV moved by a mean of 7% (37% at worst). Higher ones are usually too high: 11 moved by a mean of 12% (39% at worst), mostly downwards. The RPA, at r²SCAN's structures, differed from 113 full shells' barriers by a mean of 4%, and VASP's r²SCAN from 14 barriers by 1%. In cells four times as large, 9 barriers at charge +1 moved by a mean of 1.4%, and 3 other saddles weren't found again. Real films have rarer and deeper traps, and other defects, than a few small cells do.", "film_alone": {"atoms_in_a_cell": {"O": 75, "Ta": 30}, "density_g_per_cm3": 7.82, "r²SCAN_permittivity_at_Γ_as_a_median_of_three_cells": {"static": 22.33, "optical": 4.35}, "gap_at_Γ_eV": {"r²SCAN": 3.74, "r²SCAN+rVV10": 3.73, "PBEsol": 3.27, "HSE06": 4.81, "DD-PBE0": 5.39}}, "definitions": "A cell's barrier is the highest top on the lowest chain of hops found that takes the guest from its lowest site to a site at least 10 Å away, and counts from the lowest site. The search, in r²SCAN, pulled the guest from the low sites in many directions, ran elastic bands between some of them, converged the saddles that mattered, and relaxed to both sides of each. The other methods were run only at the first site and r²SCAN's one or two highest tops, so they can miss their own highest. It's that atom's own barrier, with no field and no other defect. The charge is the whole cell's, and the barrier has no correction for its images. The film's strain energy is that of its atoms as they stand, with the guest taken away, over the untouched film. Its lasting change compares the last site with the first, each emptied and relaxed. Two of the film's atoms count as bonded up to 0.33 Å over their covalent radii's sum, unless both are Si, Ge, B or P and they share two or more N, O or C neighbours. A bond is listed as broken or made only if their distance also changes by over 0.5 Å, and a metal's contacts with metals, Si or Ge aren't listed.", "this_charge's_mean_energy_over_the_stablest_at_mid-gap_eV": {"r²SCAN": 0.04, "HSE06": 0.0}, "methods_spread_percent_of_r²SCAN's": 8, "methods_agree_on_the_cells'_order": true, "rates": {"about": "log₁₀ of the rate a second of such a move, from each method's mean barrier, with an assumed prefactor of 10¹³ a second, no field, and the film and the charge unchanged. An error of 0.2 eV is 1.5 powers of ten at 400 °C.", "100 °C": {"r²SCAN": -23.9, "r²SCAN+rVV10": -24.1, "PBEsol": -22.5, "HSE06": -25.4, "DD-PBE0": -25.4, "r²SCAN's_slowest_and_fastest_cells": [-26.6, -21.7]}, "400 °C": {"r²SCAN": -7.4, "r²SCAN+rVV10": -7.6, "PBEsol": -6.7, "HSE06": -8.3, "DD-PBE0": -8.3, "r²SCAN's_slowest_and_fastest_cells": [-8.9, -6.2]}}, "by_cell": {"cell 1": {"search": "6 paths that a learned potential proposed, 388 pulls and 20 bands met 244 sites and 54 converged saddles, in 15,716 force calls, of which the last 4,178 gained little or nothing.", "r²SCAN": {"lowest_site": {"film's_bonds_changed": "none", "neighbours_Å": "O 1.97, O 2.06, O 2.06, O 2.09, O 2.09, O 2.15", "guest's_Bader_charge_e": 1.49, "cell's_moment_μB": 0, "highest_filled_level": {"over_the_film's_valence_edge_eV": 0.73, "share_on_the_guest": 0.61}, "film's_strain_energy_eV": 4.46, "atoms_within_3.6_Å_of_the_guest_xyz": "O 0.83 1.31 1.21; O 1.02 1.24 -1.29; O -1.05 -1.44 -1.04; O -0.55 -0.67 1.90; O -1.27 1.61 -0.42; O 1.35 -1.66 0.07; Ta 0.69 -2.01 -1.75; Ta 0.38 2.90 -0.02; Ta 0.64 0.67 3.04; O 1.42 -0.77 -2.85; O -3.17 -0.01 -1.67"}, "highest_top": {"distance_from_the_lowest_site_Å": 6.9, "film's_bonds_changed_since_then": {"broken": {"Ta–O": 3}, "made": {"Ta–O": 3}}, "neighbours_Å": "O 1.82, O 1.95, O 1.99, O 2.07", "guest's_Bader_charge_e": 1.25, "cell's_moment_μB": 0.0, "guest's_Hirshfeld_moment_μB": 0.01, "highest_filled_level": {"over_the_film's_valence_edge_eV": 0.59, "share_on_the_guest": 0.49}, "lowest_empty_level": {"over_the_film's_valence_edge_eV": 1.59, "share_on_the_guest": 0.51}, "film's_strain_energy_eV": 6.28, "atoms_within_3.6_Å_of_the_guest_xyz": "O -0.73 -1.47 -0.80; O -0.51 -0.09 1.88; O -0.53 1.91 0.20; O 1.13 0.26 -1.72; Ta 0.48 2.19 -1.44; O 1.45 1.66 1.79; Ta 2.29 -1.30 -1.31; Ta -0.34 1.89 2.39; O 0.50 -2.77 1.73; O -3.31 -0.76 -0.41; O -0.69 1.94 -2.75; O 2.13 -2.72 -0.18; Ta -0.41 -1.69 3.05; Ta -2.54 -2.41 0.28; O -2.15 -2.00 1.99; O 3.55 -0.46 -0.28"}, "hops": [{"top_eV": 1.82, "neighbours_at_the_top_Å": "O 1.94, O 1.95, O 2.04, O 2.08, O 2.20", "next_site_eV": 1.05, "neighbours_there_Å": "O 1.96, O 2.01, O 2.01, O 2.07, O 2.08, O 2.17", "guest_moves_Å": 1.9, "film's_largest_move_Å": 1.4, "lesser_sites_passed": 2}, {"top_eV": 2.36, "neighbours_at_the_top_Å": "O 2.02, O 2.03, O 2.08, O 2.11, O 2.18, O 2.41", "next_site_eV": 0.68, "neighbours_there_Å": "O 1.97, O 2.03, O 2.07, O 2.10, O 2.13, O 2.19", "guest_moves_Å": 2.3, "film's_largest_move_Å": 1.4, "lesser_sites_passed": 4}, {"top_eV": 2.24, "neighbours_at_the_top_Å": "O 1.86, O 1.94, O 1.94, O 2.00", "next_site_eV": 1.66, "neighbours_there_Å": "O 1.95, O 1.96, O 1.98, O 2.00, O 2.13", "guest_moves_Å": 1.7, "film's_largest_move_Å": 1.5, "lesser_sites_passed": 2}, {"top_eV": 2.57, "neighbours_at_the_top_Å": "O 1.82, O 1.95, O 1.99, O 2.07", "next_site_eV": 1.52, "neighbours_there_Å": "O 1.94, O 2.02, O 2.05, O 2.08, O 2.09", "guest_moves_Å": 2.7, "film's_largest_move_Å": 1.3, "lesser_sites_passed": 4}, {"top_eV": 2.39, "neighbours_at_the_top_Å": "O 1.93, O 1.95, O 2.00, O 2.01", "next_site_eV": 1.17, "neighbours_there_Å": "O 2.03, O 2.04, O 2.10, O 2.10, O 2.10, O 2.13", "guest_moves_Å": 1.3, "film's_largest_move_Å": 0.7, "lesser_sites_passed": 1}, {"top_eV": 1.84, "neighbours_at_the_top_Å": "O 1.99, O 1.99, O 2.03, O 2.09, O 2.10", "next_site_eV": 0.74, "neighbours_there_Å": "O 1.97, O 2.04, O 2.08, O 2.17, O 2.18, O 2.19", "guest_moves_Å": 1.4, "film's_largest_move_Å": 1.5, "lesser_sites_passed": 2}], "film's_bonds_changed_at_the_end": {"broken": {"Ta–O": 5}, "made": {"Ta–O": 5}}, "lasting_change_in_the_film_eV": -0.21}}, "cell 2": {"search": "16 paths that a learned potential proposed, 265 pulls and 22 bands met 234 sites and 43 converged saddles, in 14,988 force calls, of which the last 4,074 gained little or nothing.", "r²SCAN": {"lowest_site": {"film's_bonds_changed": "none", "neighbours_Å": "O 2.02, O 2.03, O 2.05, O 2.06, O 2.09, O 2.11", "guest's_Bader_charge_e": 1.44, "cell's_moment_μB": 0, "highest_filled_level": {"over_the_film's_valence_edge_eV": 0.36, "share_on_the_guest": 0.51}, "film's_strain_energy_eV": 4.04, "atoms_within_3.6_Å_of_the_guest_xyz": "O -0.07 1.83 -0.86; O 1.98 0.42 -0.14; O 0.32 0.70 1.90; O -0.11 -0.50 -2.00; O -2.02 0.52 0.07; O -0.25 -1.95 0.78; Ta 1.17 2.35 0.64; Ta -1.28 0.98 -2.21; Ta 1.36 -2.75 -0.06; O 2.13 -1.77 -1.55"}, "highest_top": {"distance_from_the_lowest_site_Å": 3.9, "film's_bonds_changed_since_then": {"broken": {"Ta–O": 1}, "made": {"Ta–O": 2}}, "neighbours_Å": "O 1.86, O 1.92, O 2.00, O 2.08, O 2.67", "guest's_Bader_charge_e": 1.37, "cell's_moment_μB": 0, "highest_filled_level": {"over_the_film's_valence_edge_eV": 0.6, "share_on_the_guest": 0.51}, "lowest_empty_level": {"over_the_film's_valence_edge_eV": 1.71, "share_on_the_guest": 0.55}, "film's_strain_energy_eV": 5.8, "atoms_within_3.6_Å_of_the_guest_xyz": "O -1.05 -1.53 -0.09; O 1.27 0.48 -1.36; O -1.32 0.84 -1.25; O 0.27 -0.81 1.90; O 2.06 -1.62 0.48; Ta -0.39 -0.19 -2.69; Ta 2.31 -0.47 2.04; Ta -1.23 -2.47 1.62; O -2.15 -0.71 2.32; O 2.78 1.19 1.41; O 0.11 3.02 1.69; O 0.63 -1.75 -2.99; Ta -3.03 1.86 -0.52"}, "hops": [{"top_eV": 2.46, "top_is": "the highest point of a pull or a band, as no saddle converged", "neighbours_at_the_top_Å": "O 1.84, O 1.87, O 1.88, O 2.45", "next_site_eV": 0.04, "neighbours_there_Å": "O 2.01, O 2.01, O 2.06, O 2.11, O 2.11, O 2.18", "guest_moves_Å": 2.7, "film's_largest_move_Å": 0.7}, {"top_eV": 1.38, "top_is": "the highest point of a pull or a band, as no saddle converged", "neighbours_at_the_top_Å": "O 1.96, O 2.02, O 2.08, O 2.11, O 2.12, O 2.32", "next_site_eV": 0.17, "neighbours_there_Å": "O 2.00, O 2.00, O 2.02, O 2.02, O 2.09, O 2.15", "guest_moves_Å": 1.3, "film's_largest_move_Å": 0.8, "lesser_sites_passed": 1}, {"top_eV": 2.71, "neighbours_at_the_top_Å": "O 1.86, O 1.92, O 2.00, O 2.08, O 2.67", "next_site_eV": 0.59, "neighbours_there_Å": "O 2.04, O 2.07, O 2.07, O 2.07, O 2.13, O 2.13", "guest_moves_Å": 4.7, "film's_largest_move_Å": 0.8, "lesser_sites_passed": 8}, {"top_eV": 1.97, "neighbours_at_the_top_Å": "O 1.91, O 1.92, O 1.99, O 2.19, O 2.51", "next_site_eV": 0.42, "neighbours_there_Å": "O 1.94, O 2.05, O 2.12, O 2.12, O 2.13", "guest_moves_Å": 2.1, "film's_largest_move_Å": 0.9, "lesser_sites_passed": 3}, {"top_eV": 2.15, "neighbours_at_the_top_Å": "O 1.86, O 1.86, O 2.04, O 2.25", "next_site_eV": 0.63, "neighbours_there_Å": "O 1.90, O 2.01, O 2.08, O 2.10, O 2.16", "guest_moves_Å": 3.9, "film's_largest_move_Å": 1.4, "lesser_sites_passed": 4}, {"top_eV": 1.46, "neighbours_at_the_top_Å": "O 1.90, O 1.93, O 2.06, O 2.23", "next_site_eV": 1.36, "neighbours_there_Å": "O 1.97, O 1.98, O 2.01, O 2.04", "guest_moves_Å": 1.9, "film's_largest_move_Å": 0.7, "lesser_sites_passed": 3}], "film's_bonds_changed_at_the_end": {"broken": {"Ta–O": 3}, "made": {"Ta–O": 2}}, "lasting_change_in_the_film_eV": 0.0}}, "cell 3": {"search": "11 paths that a learned potential proposed, 422 pulls and 22 bands met 267 sites and 63 converged saddles, in 18,180 force calls, of which the last 3,995 gained little or nothing.", "r²SCAN": {"lowest_site": {"film's_bonds_changed": "none", "neighbours_Å": "O 2.02, O 2.04, O 2.04, O 2.05, O 2.07, O 2.09", "guest's_Bader_charge_e": 1.52, "cell's_moment_μB": 0, "highest_filled_level": {"over_the_film's_valence_edge_eV": 0.65, "share_on_the_guest": 0.54}, "film's_strain_energy_eV": 3.83, "atoms_within_3.6_Å_of_the_guest_xyz": "O 1.77 -0.69 0.67; O -1.01 -1.73 -0.38; O -1.52 0.90 -1.03; O 0.67 -0.51 -1.87; O 1.12 1.73 -0.24; O -0.51 0.64 1.93; Ta 0.04 1.56 -2.18; Ta 2.56 1.34 0.90; Ta -0.06 -2.40 -1.96; O -2.68 -1.46 1.71; Ta -1.84 -0.39 2.99; O 2.14 0.94 2.68; O -0.32 -1.78 3.06; Ta 2.44 -2.41 0.97; O 1.64 -3.11 -0.74"}, "highest_top": {"distance_from_the_lowest_site_Å": 7.9, "film's_bonds_changed_since_then": {"broken": {"Ta–O": 2}, "made": {"Ta–O": 2}}, "neighbours_Å": "O 1.94, O 1.98, O 2.00, O 2.05, O 2.43, O 2.58", "guest's_Bader_charge_e": 1.31, "cell's_moment_μB": 0, "highest_filled_level": {"over_the_film's_valence_edge_eV": 0.98, "share_on_the_guest": 0.6}, "lowest_empty_level": {"over_the_film's_valence_edge_eV": 2.42, "share_on_the_guest": 0.52}, "film's_strain_energy_eV": 4.75, "atoms_within_3.6_Å_of_the_guest_xyz": "O 1.44 -1.02 0.80; O 1.54 0.75 -0.99; O -0.87 1.77 0.34; O -1.17 0.27 -1.66; O -1.29 -2.05 0.19; O -0.49 -0.44 2.49; Ta -0.13 -2.16 1.60; Ta 0.40 1.68 -2.26; Ta -2.63 1.58 -0.87; O 1.75 2.60 0.83; Ta 3.24 -0.19 0.14; O -3.24 -0.35 -0.44; Ta -2.41 -1.72 -1.58; Ta 0.15 3.38 1.15; O -0.89 -2.51 -2.40"}, "hops": [{"top_eV": 2.08, "neighbours_at_the_top_Å": "O 1.89, O 1.93, O 1.99, O 2.03, O 2.67", "next_site_eV": 0.73, "neighbours_there_Å": "O 1.98, O 2.00, O 2.01, O 2.04, O 2.09", "guest_moves_Å": 2.8, "film's_largest_move_Å": 0.9, "lesser_sites_passed": 2}, {"top_eV": 2.17, "neighbours_at_the_top_Å": "O 1.97, O 1.98, O 2.00, O 2.01, O 2.26", "next_site_eV": 1.36, "neighbours_there_Å": "O 1.97, O 2.02, O 2.04, O 2.08, O 2.11, O 2.23", "guest_moves_Å": 1.6, "film's_largest_move_Å": 0.9, "lesser_sites_passed": 2}, {"top_eV": 2.72, "neighbours_at_the_top_Å": "O 1.99, O 2.00, O 2.02, O 2.04, O 2.10, O 2.48", "next_site_eV": 0.65, "neighbours_there_Å": "O 2.02, O 2.02, O 2.03, O 2.08, O 2.12, O 2.17", "guest_moves_Å": 2.8, "film's_largest_move_Å": 0.8, "lesser_sites_passed": 3}, {"top_eV": 2.52, "top_is": "the highest point of a pull or a band, as no saddle converged", "neighbours_at_the_top_Å": "O 1.95, O 1.97, O 1.98, O 2.03", "next_site_eV": 1.3, "neighbours_there_Å": "O 1.93, O 2.01, O 2.02, O 2.04, O 2.04", "guest_moves_Å": 1.9, "film's_largest_move_Å": 0.5, "lesser_sites_passed": 2}, {"top_eV": 2.93, "neighbours_at_the_top_Å": "O 1.94, O 1.98, O 2.00, O 2.05, O 2.43, O 2.58", "next_site_eV": 1.48, "neighbours_there_Å": "O 2.02, O 2.02, O 2.03, O 2.04, O 2.07", "guest_moves_Å": 3.6, "film's_largest_move_Å": 0.9, "lesser_sites_passed": 6}, {"top_eV": 2.58, "neighbours_at_the_top_Å": "O 2.01, O 2.04, O 2.06, O 2.09, O 2.10, O 2.47", "next_site_eV": 2.18, "neighbours_there_Å": "O 1.97, O 2.00, O 2.03, O 2.04, O 2.06", "guest_moves_Å": 1.5, "film's_largest_move_Å": 0.6, "lesser_sites_passed": 2}], "film's_bonds_changed_at_the_end": {"broken": {"Ta–O": 1}, "made": {"Ta–O": 1}}, "lasting_change_in_the_film_eV": 0.0}}}, "run_times": ["further relaxations at one charge, in r²SCAN at the searches' cutoff, in our DFT code, 3 runs (106 atoms): 88 to 126 s each on one H100.", "a stretch of the search for hops, in r²SCAN at the searches' cutoff, in our DFT code, 6 runs (106 atoms): 469 to 1,453 s each on one H100.", "searches for saddles and their ends with a learned potential, and not DFT, 6 runs (106 atoms): 608 to 808 s each on one shared H100.", "saddles from proposed paths, in r²SCAN at the searches' cutoff, in our DFT code, 3 runs (106 atoms): 130 to 359 s each on one H100.", "bands that could complete a lower chain, in r²SCAN at the searches' cutoff, in our DFT code, 3 runs (106 atoms): 56 to 105 s each on one H100.", "single points in r²SCAN, with the search for lower states, in our DFT code, 11 runs (105 to 106 atoms): 111 to 2,353 s each on 8 vCPUs (AMD EPYC, AMD EPYC 9755, Intel Xeon).", "single points in r²SCAN, then r²SCAN+rVV10, then PBEsol, with the search for lower states, in our DFT code, 7 runs (106 atoms): 328 to 1,301 s each on 8 vCPUs (AMD EPYC 9755, Intel Xeon).", "single points in HSE06, then DD-PBE0, with the search for lower states, in our DFT code, 7 runs (106 atoms): 38 to 117 s each on one H100.", "relaxations of the film with the guest taken out, in r²SCAN at the searches' cutoff, in our DFT code, 3 runs (105 atoms): 239 to 271 s each on 4 vCPUs (AMD EPYC 9755)."]}